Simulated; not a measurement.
{"formula": "BaYCuTe2Se", "space_group": "Cmcm", "property": "point defect", "of": {"defect": "Se vacancy"}, "method": {"name": "DD-RSH-CAM supercell at one k-point, with the atoms held where r²SCAN+rVV10 left them after a search in PBEsol, and corrected for its size", "program": "VASP 6.6.1, with our DFT code for the band gap and the permittivities, our DFT code for the step to the valence-band top, and pydefect 0.10.1 for the correction", "known_error": "Seven anion vacancies' levels were 0.2 eV from measured ones on average. Any check of this hybrid's levels against measurement, here or in the notes, used r²SCAN's step from the supercell's highest filled level to the valence-band top. None was repeated with the hybrid's own step, which is used here. That step is calculated in our DFT code, and is taken to be the same in VASP."}, "notes": ["Charges from +2 to 0 were calculated, in a supercell of 48 atoms whose images lie 9.8 Å apart. There, at one mean-value k-point, away from Γ, VASP relaxed six defect structures with PBEsol, and then, with r²SCAN+rVV10, the best at each charge that the defect held. A relaxation stops, often at its first step in the second functional, once it is predicted to gain under 4 meV more in the first or 8 meV in the second, and that gain is counted. One that runs out of steps may have up to 50 meV left. The size correction (after Kumagai and Oba) uses a static permittivity of 13.5 to 15.3 by axis.", "Only the nearest neighbours are listed, so longer bonds may be left out.", "The remaining notes are on the crystal's structure and ground state.", "r²SCAN+rVV10 puts Cu's and Ag's filled d levels too high, so such a compound's gap is typically 0.6 to 1.1 eV too narrow, and can close.", "With spin–orbit coupling a gap in r²SCAN+rVV10 is usually too narrow, so it needn't be nearer the real one than the gap without."], "caution": "Some of these results are doubtful; see the notes after them.", "values": {"host_band_gap_eV": 1.5, "stable_charges": [2, 0], "further_charges_may_be_stable": true, "transition_levels": [{"charges": "+2/0", "above_valence_band_eV": 0.91, "below_conduction_band_eV": 0.58}]}, "structure": {"cell": {"a": 4.327, "b": 14.663, "c": 10.849}, "sites": [["Ba", "4c", 0, 0.2693, 0.25], ["Y", "4a", 0, 0, 0], ["Cu", "4c", 0, 0.5293, 0.25], ["Te", "8f", 0, 0.3595, 0.5609], ["Se", "4c", 0, 0.9383, 0.25]], "relaxed_in": "r²SCAN+rVV10", "starting_structure": "a calculated one from the Open Quantum Materials Database"}, "ground_state": {"method": "r²SCAN+rVV10", "program": "our DFT code", "energy_above_hull_meV_per_atom": 0, "magnetic_order": "none"}, "notes_on_the_results": {"notes": ["VASP then ran DD-RSH-CAM on three of the defect's structures and on the perfect cell, with the atoms held. Those are the states that were stable in r²SCAN or might become so, and the hybrid hasn't tested any other charge. The valence-band top is the perfect cell's highest level, moved by DD-RSH-CAM's own step from its k-point to the true top, and the gap of 1.5 eV is DD-RSH-CAM's by our DFT code. These values leave out spin–orbit coupling, which narrows the ground state's gap by 0.14 eV. The step from the perfect cell's highest filled level to the valence-band top is 0.38 eV, by two DD-RSH-CAM runs in our DFT code on r²SCAN+rVV10's structures: the perfect supercell at its one k-point, and the crystal's own cell on a k-mesh. Having only one k-point shifts that level, usually downwards through the exact exchange, and counting the step from it cancels that error. DD-RSH-CAM's share of exact exchange falls from 100% at short range to 13% at long range, which is the inverse of the crystal's electronic permittivity, and is half way between at 0.4 Å. In our tests DD-RSH-CAM gives Cu₂O its measured gap, but makes those of CuCl, CuBr and CuI 0.5 to 0.8 eV too wide.", "As the Fermi level rises through the gap, the defect's charge goes from +2 to 0. (+2/0) lies 0.91 eV above the valence-band top and 0.58 eV below the conduction-band bottom. It takes more than one electron at once (negative U), and there the charge +1 lies 0.44 eV higher. No negative state was found to be stable in the gap.", "Counting from the valence-band top, the study from r²SCAN+rVV10's energies, in HSE06's gap of 1.3 eV, has (+2/0) at 0.63 eV. That puts (+2/0) 0.64 eV below HSE06's conduction-band bottom.", "At a charge of +2, its 2 nearest Cu (at first 2.54 Å away) move about 0.65 Å outwards, and its 2 nearest Y (at first 2.86 Å away) move about 0.3 Å outwards. At a charge of 0, one Cu atom nearby moves 1.0 Å towards the site, and then has 1 Cu at 2.38 Å, 2 Te at 2.67 Å and 2 Y at 3.05 Å, while one other Cu atom moves 1.0 Å towards the site.", "No run was made at a negative charge, since the search stops where PBEsol shows no level of the defect's own for more electrons, so such a state isn't ruled out."]}, "run_times": {"this_property": ["Our DFT code, r²SCAN DFPT permittivity and Born charges with their ground state (12 atoms, 80 k-points, 240-point k-mesh for the density and further k-points of its own for the field's response): 2.0 min on 16 vCPUs (AMD EPYC).", "Our DFT code, RPA@r²SCAN dielectric matrix at one q-point with its ground state (12 atoms, 3 k-points, 1,436 empty bands, 150 eV screening cutoff): 53 s on 16 vCPUs (Intel Xeon).", "Our DFT code, DD-RSH-CAM single point (12 atoms, 60 k-points): 2.2 min on 16 vCPUs (Intel Xeon).", "Our DFT code, DD-RSH-CAM's screened stand-in single point with band energies (12 atoms, 60 k-points, bands at 2 k-points): 6.1 min on 16 vCPUs (Intel Xeon).", "Our DFT code, r²SCAN single point, 2 runs (12 atoms): 13 s (48 k-points) and 18 s (120 k-points) on 4 vCPUs (AMD EPYC).", "Our DFT code, r²SCAN single point with band energies (12 atoms, 80 k-points, bands at 71 k-points): 13 s on 16 vCPUs (AMD EPYC).", "Our DFT code, r²SCAN single point with band energies (12 atoms, 80 k-points, bands at 15 k-points): 19 s on 4 vCPUs (AMD EPYC).", "Our DFT code, HSE06 single point with band energies (12 atoms, 60 k-points, bands at 2 k-points): 3.5 min on 16 vCPUs (Intel Xeon).", "Our DFT code, HSE06 single point (12 atoms, 60 k-points): 2.0 min on 16 vCPUs (Intel Xeon).", "Our DFT code, r²SCAN single point with band energies (12 atoms, 81 k-points, bands at 4 k-points): 17 s on 4 vCPUs (Intel Xeon).", "Our DFT code, r²SCAN DFPT Γ-point phonons, permittivity and Born charges with their ground state (12 atoms, 80 k-points, 240-point k-mesh for the density and further k-points of its own for the field's response): 2.9 min on 16 vCPUs (Intel Xeon).", "pydefect, finite-size charge corrections, 8 runs: 2 to 3 s each on 4 vCPUs (AMD EPYC), summing to 20 s.", "Our DFT code, DD-RSH-CAM single point of the perfect supercell for the step to the valence-band top (48 atoms, 1 k-point): 39 s on 16 vCPUs (Intel Xeon).", "Our DFT code, DD-RSH-CAM single point with band edges for the step to the valence-band top (12 atoms, 72 k-points): 51 s on 16 vCPUs (Intel Xeon).", "Its runs, timed or not, include those on the perfect crystal, and the semilocal search for the defect's structures."]}}